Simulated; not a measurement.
{"formula": "Fe3P", "space_group": "I-4", "property": "the elastic constants, and the bulk, shear and Young's moduli", "method": {"name": "small strains, starting from the crystal as relaxed in PBE", "program": "our DFT code", "run_in": "PBE", "as_run": ["Our DFT code strained the relaxed crystal, in PBE."], "in_general": "The cell is strained slightly along each independent direction, its atoms are relaxed, and the elastic constants are read from the stresses, in the ground state's own method and magnetic order. The moduli are Hill's means for a dense polycrystal at 0 K. They say how a perfect crystal gives at first, and nothing of when it yields or breaks. Our DFT code, VASP or ABINIT gives the forces and stresses, and our own scripts fit the constants to them. Outside our DFT code they also relax the atoms, and they correct VASP's stress for its cutoff."}, "notes": ["Our DFT code strained the relaxed crystal, in PBE."], "values": {"bulk_modulus_in_GPa": 184, "shear_modulus_in_GPa": 76, "Young's_modulus_in_GPa": 199}, "structure": {"cell": {"a": 9.044, "c": 4.373}, "sites": [["Fe", "8g", 0.0309, 0.1372, 0.2403], ["Fe", "8g", 0.0786, 0.6059, 0.0158], ["Fe", "8g", 0.1701, 0.7201, 0.4919], ["P", "8g", 0.045, 0.2093, 0.7437]], "relaxed_in": "PBE", "starting_structure": "a calculated one from the Materials Project"}, "notes_on_the_results": {"notes": ["Elastic constants in GPa (atoms relaxed under strains of about 2%, x along a and y in the plane of a and b): C₁₁ = 251, C₁₂ = 166, C₁₃ = 133, C₃₃ = 295, C₄₄ = 90.2, C₆₆ = 97.0, C₁₆ = 14.1.", "A polycrystal, by Hill's mean: bulk modulus 184 GPa, shear modulus 75.5 GPa, Young's modulus 199 GPa, Poisson's ratio 0.32."]}, "run_times": {"this_calculation": ["Our DFT code, PBE relaxation in a fixed cell for the elastic constants, 5 runs (16 atoms, 11×11×11 k-mesh, spin-polarised): from 5.2 min (3 steps) to 52 min (6 steps) on 16 vCPUs, summing to 2.2 h."]}}